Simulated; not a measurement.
{"film": "amorphous In–Ga oxide (In:Ga = 1:1)", "defect": "an oxygen vacancy", "method": "Plane-wave PAW DFT in VASP 6.6.1, with the potentials In_d, Ga_d_GW, Zn, O and H, at 450 eV, in a periodic amorphous cell of about 72 metal atoms, made self-consistent at the one k-point (¼, ¼, ¼). Each run begins with a rough one in PBEsol, which in a charged cell gives a BRMIX warning, as it starts from neutral atoms. Every run is a single point at a structure that r²SCAN relaxed in our DFT code, in a cell that a learned potential had quenched. A defect's structure is a minimum from a search about one site. It needn't be the lowest there, nor its charge the stable one. The cell has one defect for about 100 O, and a uniform background cancels any charge. Its O are matched to the perfect film's by the least movement, which also names any vacant site, and a distance from the defect is from the nearest of that site and its H. r²SCAN and LAK are meta-GGAs, and HSE06 is a screened hybrid. A quadrupole coupling, as NMR sees it, is C_Q = eQV_zz/h, where V_zz is the largest principal value in size of the electric field gradient at the nucleus, with the atoms at rest and no spin. η is that tensor's asymmetry, from 0 to 1, and near 1 the sign of C_Q means little. Q is 2.85783 for ²H, −25.58 for ¹⁷O, 772 for ¹¹⁵In, 107 for ⁷¹Ga and 122 for ⁶⁷Zn, in mb (Pyykkö, Mol. Phys. 116, 1328, 2018), the last good to 8%. The cores are frozen, so their polarisation is left out. The atoms described are any H, any hydroxyl's O, the nearest metal to any H on metal and, where electrons are trapped, the nearby metal or pair of metals whose spheres gain most s electrons in r²SCAN. Beside an H, those must also match the metals that hold the electrons in our DFT code. If that leaves no O or no metal, the most changed one is added, which is that within 4 Å whose 1s level the defect moves most, up or down. In, Ga and Zn count as bonded to O within 2.65, 2.35 and 2.5 Å, and to H within 2.45, 2.2 and 2.25, and H to O within 1.3.", "film's_making": "The film is modelled by 8 cubic, periodic and stoichiometric cells of 180 atoms, with no surface and no hydrogen of their own. A learned potential cooled each from a melt, at 10 K/ps from 1,900 to 700 K, at no pressure. r²SCAN relaxed the cells to zero pressure, though a cube keeps a shear stress of about 1 GPa, and aged them: it put a vacancy (neutral, and +2) or a proton at each O, or a hydride beside each metal atom, relaxed, undid that and relaxed again, and kept any form that was over 0.04 eV lower with no O–O or metal–metal bond. A wider search can still find lower ones. A sputtered or ALD film isn't made so, and its structure may differ.", "known_errors": "Against PySCF's r²SCAN with all electrons in 11 small molecules, the gradients at In, Ga and Zn were on average 10 to 12% too small with the usual potentials, and 2 to 4% with semicore ones, which free the next s and p shells. With either they were about 4% too small at O, and 3% too large at H. In four cells of amorphous InGaZnO₄, semicore potentials raised In's by 10%, Ga's by 9% and Zn's by 4%. No value here is corrected for that. In five defects' cells with the usual potentials, a cutoff of 600 eV or four k-points moved an element's in r²SCAN by under 1% on average. No larger cell was tried, and no second code has repeated a film.", "lab_check": "Against seven measured couplings of Zn, Ga and O in crystalline oxides and hydroxides, r²SCAN's median miss was 20%, which misses our bar of 15%, LAK's 20% and HSE06's 18%. r²SCAN's were 20 to 26% too small at three Ga, 43% at the one Zn, and up to 17% too large at three O. With semicore potentials, which we tried afterwards, its median miss was 18%. We found none at In or H, or in a film.", "series": "Quadrupole couplings: oxygen vacancies in amorphous In–Ga oxide (In:Ga = 1:1)", "cell": {"name": "cell 3, site 88", "atoms_with_no_defect": "In36 Ga36 O108", "side_Å": 13.2, "film's_density_g/cm³": 6.02}, "charge": "0", "metals_about_the_vacant_site_in_the_perfect_film": "In4", "atoms_within_4_Å_of_the_defect_or_described_below,_by_their_numbers_in_this_cell,_xyz_in_Å": "the vacant site: 0.00 0.00 0.00; In 8: 0.37 1.68 -0.29; In 2: 0.89 -0.29 1.83; O 137: -2.05 1.06 -0.72; In 30: -2.30 -0.93 -0.04; In 14: 0.49 -1.27 -2.16; O 73: 2.12 -0.04 -1.57; O 93: -1.27 -2.03 -1.59; O 163: -0.40 1.27 2.76; O 75: -0.46 0.47 -3.01; O 127: 2.74 -1.20 1.11; O 162: 2.55 2.23 0.50; O 72: 0.25 3.00 -1.82; O 175: -2.13 -2.48 1.31; O 149: -0.08 3.45 0.87; O 89: 1.81 -2.79 -1.33; O 172: -3.33 0.29 1.51; O 178: -0.45 -1.28 3.44; Ga 57: 3.38 -1.40 -0.87; O 106: 1.04 -3.33 1.54; In 5: -2.52 1.11 -2.75; In 34: -2.08 0.23 3.30", "about_this_form": ["In r²SCAN this form's highest filled level lies 0.3 to 0.7 eV under the conduction edge. ", "The film doesn't go back once this defect is undone, so its changes include a lasting rearrangement."], "nuclei": [{"nucleus": "¹⁷O of atom 178", "is": "the most changed O within 4 Å", "neighbours_(and_how_many_O_each_metal_has)": "In at 2.16 Å (6 O), In at 2.16 Å (6 O), In at 2.22 Å (5 O), In at 2.32 Å (4 O)", "from_the_defect_Å": 3.7, "in_the_perfect_film": "In at 2.09 Å (6 O), In at 2.10 Å (6 O), In at 2.13 Å (5 O)", "moved_from_there_Å": 0.28, "in_the_perfect_film_in_r²SCAN": {"C_Q_MHz": 4.19, "η": 0.76}, "C_Q_MHz": {"r²SCAN": 1.58, "LAK": 1.5, "HSE06": 1.62}, "η": {"r²SCAN": 0.69, "LAK": 0.61, "HSE06": 0.83}}, {"nucleus": "¹¹⁵In of atom 2", "is": "a metal with a share of the trapped electrons", "neighbours": "O at 2.16, 2.18, 2.23 and 2.32 Å; nearest metal In at 2.94 Å", "from_the_defect_Å": 2.05, "in_the_perfect_film": "O at 2.10, 2.12, 2.13, 2.14 and 2.29 Å; nearest metal In at 3.38 Å", "moved_from_there_Å": 0.74, "s_electrons_gained_in_r²SCAN": 0.11, "in_the_perfect_film_in_r²SCAN": {"C_Q_MHz": 404, "η": 0.2}, "C_Q_MHz": {"r²SCAN": 328, "LAK": 330, "HSE06": 345}, "η": {"r²SCAN": 0.22, "LAK": 0.29, "HSE06": 0.23}}, {"nucleus": "¹¹⁵In of atom 8", "is": "a metal with a share of the trapped electrons", "neighbours": "O at 2.02, 2.16, 2.38 and 2.53 Å; nearest metal In at 2.94 Å", "from_the_defect_Å": 1.75, "in_the_perfect_film": "O at 2.05, 2.15, 2.17, 2.18 and 2.19 Å; nearest metal Ga at 3.01 Å", "moved_from_there_Å": 1.05, "s_electrons_gained_in_r²SCAN": 0.1, "in_the_perfect_film_in_r²SCAN": {"C_Q_MHz": 260, "η": 0.88}, "C_Q_MHz": {"r²SCAN": -400, "LAK": -411, "HSE06": -431}, "η": {"r²SCAN": 0.45, "LAK": 0.44, "HSE06": 0.44}}], "other_atoms_within_4_Å": {"columns": "the atom (and its neighbours), its distance from the defect in Å, C_Q in MHz in the perfect film in r²SCAN, the same here in r²SCAN, LAK and HSE06, and η here in r²SCAN", "rows": ["O 137 (In4) 2.42 -2.35 -2.39 -2.31 -2.45 0.93", "In 30 (5 O, was 6 O) 2.49 188 211 208 222 0.78", "In 14 (5 O, was 6 O) 2.55 -235 298 293 312 0.84", "O 73 (In2Ga, was In2Ga2) 2.64 2.56 -1.27 -1.27 1.42 0.99", "O 93 (In3) 2.88 4.32 4.08 3.78 4.28 0.22", "O 163 (In2Ga) 3.07 5.31 4.13 3.81 4.40 0.28", "O 75 (In3Ga, was In4Ga) 3.08 -1.85 1.50 -1.39 1.68 0.97", "O 127 (In3Ga) 3.19 3.19 2.77 2.61 2.83 0.26", "O 162 (InGa2) 3.42 5.42 4.88 4.51 5.11 0.47", "O 72 (InGa, was In2Ga) 3.52 4.67 -4.92 -4.55 -5.19 0.68", "O 175 (In2Ga) 3.52 5.94 5.76 5.35 6.01 0.32", "O 149 (InGa2) 3.56 4.37 3.95 3.65 4.12 0.36", "O 89 (In3Ga) 3.58 1.87 1.38 1.21 1.51 0.45", "O 172 (In4) 3.67 2.46 1.92 1.84 1.98 0.46", "Ga 57 (6 O) 3.76 23.3 14.9 15.0 15.4 0.03", "O 106 (In2Ga) 3.81 4.66 -3.84 -3.66 -3.99 0.77", "In 5 (5 O, was 6 O) 3.89 252 351 349 371 0.54", "In 34 (5 O) 3.91 -148 -258 -257 -276 0.31"]}, "run_times": ["r²SCAN ground state, with core levels and field gradients, in VASP, 2 runs (179 to 180 atoms): 501 to 591 s each on 16 vCPUs (Intel Xeon).", "LAK ground state, with core levels and field gradients, in VASP (179 atoms): 1,110 s on 16 vCPUs (AMD EPYC).", "HSE06 ground state, with core levels and field gradients, in VASP (179 atoms): 3,050 s on 16 vCPUs (Intel Xeon)."]}